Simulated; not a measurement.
{"formula": "HgCrSeO6", "space_group": "C2", "property": "orbital make-up of the electronic states", "method": {"name": "r²SCAN, with Löwdin's projections of the states", "program": "our DFT code", "known_error": "In our tests on 61 crystals, our DFT code and VASP agreed within 0.05 eV on a centre and 1 point on a share nine times in ten, but another choice of orbitals often changes a share by 10 to 60% of itself, and typically moves a centre by 0.1 eV, or by 0.3 for an early metal's d and 0.7 for a metal's p."}, "notes": ["Our DFT code projects the states on free atoms' orbitals, made orthogonal by Löwdin's method, and our own script averages over energy, so counts and shares are approximate.", "A shell's centre is the mean energy of the middle 80% of its filled states, over all its element's atoms, and its marks are the means around their 10% and 90% points. Its count includes its share of the bonds, so a formally empty shell has one too.", "What a shell has below the lowest energy that is counted, as in the 2s bands of N, O and F, is left out, so its count can be short.", "Energies are from the valence-band top, and states are counted down to −12 eV, or −17 for Hg 5d. A shell may have gaps between its marks, so its centre is a mean and needn't be a level. Weight in a distant band can pull a mark far out, and the centre too.", "The shares of the highest filled and the lowest empty state are means over any states that are degenerate with them. Those within 0.3 eV can differ, since a flatter band nearby can outweigh that state.", "The rest of the states lies in shells that aren't named, such as most elements' outer s, or in no orbital, as between the atoms. Most metals' empty p shells aren't projected on, so their neighbours' counts and shares take in part of that weight.", "These states are calculated without spin–orbit coupling, which would split Hg 5d and Se 4p.", "The remaining notes are on the crystal's structure and ground state.", "r²SCAN can choose the wrong magnetic order, or give one to a crystal that really has none."], "caution": "The crystal's structure or ground state is in some doubt; see the notes after the results.", "values": {"filled_shells": {"Hg 5d": {"electrons_per_atom": 9.9, "centre_eV": -5.18, "lower_mark_eV": -6.3, "upper_mark_eV": -2.8}, "Cr 3d": {"electrons_per_atom": 3.9, "centre_eV": -2.9, "lower_mark_eV": -6.4, "upper_mark_eV": -0.2}, "Se 4p": {"electrons_per_atom": 1.4, "centre_eV": -7.15, "lower_mark_eV": -7.8, "upper_mark_eV": -4.3}, "O 2p": {"electrons_per_atom": 4.8, "centre_eV": -3.55, "lower_mark_eV": -7.0, "upper_mark_eV": -1.3}}, "shares_within_0.3_eV_of_the_valence_band_top_percent": {"Cr 3d": 51, "O 2p": 41, "Hg 5d": 2, "Se 4p": 1, "the rest": 5}, "shares_within_0.3_eV_of_the_conduction_band_bottom_percent": {"Cr 3d": 58, "O 2p": 34, "Se 4p": 1, "Hg 5d": 1, "the rest": 7}, "shares_of_the_highest_filled_state_percent": {"Cr 3d": 49, "O 2p": 43, "Hg 5d": 3, "Se 4p": 1, "the rest": 4}, "shares_of_the_lowest_empty_state_percent": {"Cr 3d": 58, "O 2p": 30, "the rest": 11}}, "structure": {"cell": {"a": 4.994, "b": 8.476, "c": 4.955, "beta": 93.35}, "sites": [["Hg", "2a", 0, 0, 0], ["Cr", "2b", 0, 0.6733, 0.5], ["Se", "2b", 0, 0.3282, 0.5], ["O", "4c", 0.1294, 0.489, 0.7044], ["O", "4c", 0.1857, 0.189, 0.7075], ["O", "4c", 0.208, 0.8063, 0.7094]], "relaxed_in": "r²SCAN", "starting_structure": "a calculated one from the Alexandria database"}, "ground_state": {"method": "r²SCAN", "program": "our DFT code", "energy_above_hull_meV_per_atom": 87, "magnetic_order": "antiferromagnetic"}, "notes_on_the_results": {"notes": ["The remaining notes are on the crystal's structure and ground state.", "Without a U, the gap in r²SCAN of a compound with moments on an open d shell can be several times too narrow."]}, "run_times": {"this_property": ["Our DFT code, r²SCAN single point with density of states (36 atoms, 100 k-points, 486-point k-mesh for the density of states, spin-polarised): 14 min on 16 vCPUs (Intel Xeon)."]}}